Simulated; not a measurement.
{"formula": "MoO3", "space_group": "P6_3", "property": "effective masses", "method": {"name": "r²SCAN without spin–orbit coupling or phonons, as the bare bands' conductivity masses, averaged over each edge's carriers at 300 K", "program": "The DFT code and BoltzTraP2 26.3.1", "known_error": "We have no test on bands as narrow as its holes', whose masses depend strongly on the functional, and whose real carriers often hop as small polarons, while in our tests the electrons' masses of 12 semiconductors were 8% off HSE06's."}, "notes": ["A carrier's mass is the harmonic mean over directions.", "The distance to the next band is the least at one k-point, among the states within 0.1 eV of the edge.", "Coordinates of k are in the reciprocal axes of the conventional cell.", "The remaining notes are on the crystal's structure and ground state.", "The gap in r²SCAN is typically 20 to 30% too narrow, by our tests."], "caution": "The crystal's structure or ground state is in some doubt; see the notes after the results.", "structure": {"cell": {"a": 4.937, "c": 4.629}, "sites": [["Mo", "2b", "1/3", "2/3", 0], ["O", "6c", 0.0007, 0.3733, 0.8224]], "relaxed_in": "r²SCAN", "starting_structure": "a calculated one from the Alexandria database"}, "values": {"electron_mass_mₑ": 1.2, "electron_masses_by_direction_mₑ": {"in the ab plane": 1.3, "along c": 1.2}, "electron_density_of_states_mass_mₑ": 2.6, "effective_density_of_conduction_states_at_300_K_per_cm3": 1.1e+20, "conduction_bottom_at": "M", "distance_to_the_next_conduction_band_eV": 0.4, "hole_mass_mₑ": 4.2, "hole_masses_by_direction_mₑ": {"in the ab plane": 8.0, "along c": 2.2}, "hole_density_of_states_mass_mₑ": 11, "effective_density_of_valence_states_at_300_K_per_cm3": 8.6e+20, "valence_top_at": "near k = (0, 0, 0.25)", "distance_to_the_next_valence_band_eV": 0.12}, "ground_state": {"method": "r²SCAN", "program": "dft", "energy_above_hull_meV_per_atom": 52, "magnetic_order": "none"}, "notes_on_the_results": {"notes": ["The remaining notes are on the crystal's structure and ground state.", "The crystal lies 52 meV per atom above another structure of this formula, one from the Materials Project in space group P2_1/c.", "Another structure of this formula, a measured one (COD 9014987) in space group Pnma, lies 24 meV per atom below the crystal."]}, "run_times": {"this_property": ["r²SCAN single point with band energies, 4 runs (8 atoms, 5×5×5 k-mesh): from 6 s (bands at 1 k-point) to 18 s (bands at 206 k-points) on 4 vCPUs (AMD EPYC), summing to 50 s.", "r²SCAN single point with band energies, 2 runs (8 atoms, 5×5×5 k-mesh, bands at 320 k-points): 8 to 11 s each on 16 vCPUs (AMD EPYC).", "BoltzTraP2, band interpolation and Boltzmann transport (8 atoms, 5 bands, 520 irreducible k-points): 9 s on 4 vCPUs (Intel Xeon).", "Together these used 9.0 vCPU-minutes."]}}